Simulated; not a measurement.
{"formula": "YGeSbO5", "space_group": "Pbca", "property": "refractive index and optical absorption", "method": {"name": "r²SCAN by independent particles, moved to HSE06's gap, without excitons, local fields, phonons or spin–orbit coupling", "program": "dft", "known_error": "In our tests on 54 crystals with direct gaps over 1.2 eV, it missed the refractive index measured below the gap by 3% on average, while Abbe numbers were about a quarter too high, and absorption near the edge was often only half the measured."}, "notes": ["If p, d or f levels of Sb form a band edge, spin–orbit coupling mixes them, which can brighten a weak or forbidden transition, though not one that parity forbids, and can shrink the spread between polarisations.", "The remaining notes are on the crystal's structure and ground state.", "The gap in r²SCAN is typically 20 to 30% too narrow, by our tests."], "structure": {"cell": {"a": 5.301, "b": 15.16, "c": 10.972}, "sites": [["Y", "8c", 0.007, 0.052, 0.1407], ["Ge", "8c", 0.0116, 0.1, 0.5949], ["Sb", "8c", 0.057, 0.7342, 0.1525], ["O", "8c", 0.0661, 0.2018, 0.6711], ["O", "8c", 0.1404, 0.5238, 0.8116], ["O", "8c", 0.1723, 0.6252, 0.0352], ["O", "8c", 0.1934, 0.563, 0.5425], ["O", "8c", 0.2413, 0.1544, 0.2649]], "relaxed_in": "r²SCAN", "starting_structure": "a guess, made by putting other elements into another crystal's structure, and relaxing or resizing it with learned potentials"}, "values": {"refractive_index_at_long_wavelengths": 1.99, "electronic_permittivity": 3.96, "refractive_index_at_589_nm": 2.04, "refractive_index_at_589_nm_by_polarisation": {"along a": 2.05, "along b": 2.03, "along c": 2.04}, "birefringence_at_long_wavelengths": 0.018, "birefringence_at_589_nm": 0.021, "abbe_number": 30, "onset_of_direct_absorption_at_1_per_μm_eV": 4.79, "onset_above_band_gap_eV": 0.31, "onset_of_direct_absorption_at_10_per_μm_eV": 4.88, "direct_absorption_at_589_nm_per_μm": 0, "efficiency_of_an_ideal_solar_cell_0.5_μm_thick_by_direct_absorption_percent": 0.0}, "ground_state": {"method": "r²SCAN", "program": "dft", "energy_above_hull_meV_per_atom": 0, "magnetic_order": "none"}, "notes_on_the_results": {"notes": ["Every transition is moved up by 0.75 eV, which makes the least direct gap 4.50 eV, as in HSE06. That is also its band gap, to within 0.02 eV.", "The transition across r²SCAN's least direct gap, at Γ, is weak: its Kane energy 2|p|²/m is 0.09 eV, as a mean over polarisations (0.00 along a, 0.00 along b and 0.27 along c). The first transition at that point whose mean Kane energy is 1 eV or more lies 0.53 eV higher.", "Some polarisation reaches 1 per μm at 4.74 eV, and at 4.93 eV all of them do, a spread of 0.19 eV. By axis, it is first reached at 4.81 eV along a, 4.93 eV along b and 4.74 eV along c.", "Up to 12 eV, the mean ε₂, smoothed by 0.1 eV, has peaks of 2.7 at 5.4 eV, 4.2 at 6.7 eV and 4.8 at 7.7 eV.", "The onsets share the error of HSE06's gap. In our tests on crystals other than halides to which it gave 4 to 6 eV, HSE06 missed 14 measured band gaps by 0.4 eV on average, nearly always too narrow, and 28 edges of absorption by as much, either way."]}, "run_times": {"this_property": ["HSE06 single point with band energies (64 atoms, 6 k-points, bands at 7 k-points): 64 s on 32 vCPUs (AMD EPYC).", "r²SCAN single point with independent-particle optics (64 atoms, 24 k-points, 12-point k-mesh for the optics, 509 bands, k·p interpolation between the k-points): 2.1 min on 16 vCPUs (AMD EPYC).", "r²SCAN single point with independent-particle optics (64 atoms, 24 k-points, 1 k-point for the optics, 149 empty bands): 56 s on 16 vCPUs (AMD EPYC).", "Together these used 82 vCPU-minutes."]}}